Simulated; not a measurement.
{"formula": "K5Pr4Si4O16F", "space_group": "I-4", "property": "large polarons", "method": {"name": "r²SCAN, by Fröhlich's model and Feynman's solution of it, from the band masses, the Born charges and the vibrations at Γ", "program": "our DFT code", "known_error": "In our tests on six simple semiconductors and halides, the electrons' coupling lay within 20% of the value that follows from measurements in five (listed by Devreese, arXiv:cond-mat/0004497) and was half of it in CuCl (whose measured phonon we took from memory), and holes, edges of d or f bands and compounds of Pb, Bi or Po weren't tested; none of those tests used our PAW files with 4f in the core."}, "notes": ["With 4f held in the core, the band edges are those of the other electrons, and the real crystal may have a 4f level between them.", "Masses are in electron masses, at the polar phonons' energy from each band edge, and α is the Fröhlich coupling. The model leaves out short-range forces, which can trap a carrier whatever its α.", "Here k is in the reciprocal vectors of the cell that is given.", "The remaining notes are on the crystal's structure and ground state.", "Pr is calculated as trivalent, with its 4f electrons held in the core, so their moment and levels are left out. Its PAW file is pslibrary's, regenerated with an added f projector that was set by agreement with VASP.", "Pr's filled 4f level can really lie above the anions' bands, and narrow the gap greatly.", "The gap in r²SCAN is usually too narrow, unless a real 4f level lies inside it."], "values": {"electron_frohlich_coupling": 3.2, "electron_polaron_binding_meV": 182, "electron_polaron_mass_m_e": 1.7, "hole_frohlich_coupling": null, "hole_polaron_binding_meV": null, "hole_polaron_mass_m_e": null, "mean_longitudinal_polar_phonon_meV": 54}, "structure": {"cell": {"a": 12.409, "c": 5.521}, "sites": [["K", "2a", 0, 0, 0], ["K", "8g", 0.0924, 0.3975, 0.5003], ["Pr", "8g", 0.1177, 0.8156, 0.4827], ["Si", "8g", 0.1042, 0.2453, 0.991], ["O", "8g", 0.0357, 0.2057, 0.7539], ["O", "8g", 0.0507, 0.1973, 0.2389], ["O", "8g", 0.116, 0.3764, 0.0046], ["O", "8g", 0.1997, 0.7737, 0.0538], ["F", "2b", 0, 0, 0.5]], "relaxed_in": "r²SCAN", "starting_structure": "a calculated one from the Materials Project"}, "ground_state": {"method": "r²SCAN", "program": "our DFT code", "energy_above_hull_meV_per_atom": 0, "magnetic_order_without_4f_moments": "none"}, "notes_on_the_results": {"notes": ["ε∞ is 3.08 and ε₀ is 10.3, and 1/ε∞ − 1/ε₀, as a mean over directions, is 0.227. The longitudinal polar modes that screen most lie between 35 and 122 meV. One mean stands for them only roughly.", "Electrons, at Γ: the conductivity mass is 0.85, and α uses ⟨√m⟩² = 0.74. Summed over the polar modes, α is 3.20, and with a mean phonon of 54 meV the length √(ħ/2mω) is 9.7 Å. The polaron is bound by 182 meV, and its mass is 1.7. Another valley at the zone-boundary point k = (1, 0, 0), 0.11 eV further from the gap, is left out.", "Holes, at Γ: the conductivity mass is 12, and α uses ⟨√m⟩² = 12. Summed over the polar modes, α is 12.97, and with a mean phonon of 54 meV the length √(ħ/2mω) is 2.4 Å. The polaron is bound by 1120 meV, and its mass is 5400. By direction and band, the masses run from about 4.6 to 22 or more, so one mass stands for them only roughly. The polaron's binding and mass are unsure, since so strongly coupled a carrier may well trap itself and hop, which a large polaron's model doesn't describe. Many carriers would lie further from the edge than the band was followed, so the conductivity mass and the polaron's mass are rough. None of these numbers for the holes counts as a value, since in r²SCAN another valley, or a flat stretch of the band, lies within 0.05 eV of their edge, and the model leaves that out.", "Each band within 0.12 eV of an edge is calculated out to 0.4 Å⁻¹ from it, and interpolated smoothly between the calculated directions. The conductivity mass is from the carriers' mean squared speed in those bands, by Boltzmann's weights. Their kT is set to two fifths of the phonons' energy, so that a parabolic band's current would be carried at that energy.", "For the coupling and the range of masses, a band is taken as a parabola in each direction, which understates α and the polaron's mass where it flattens further out. Where it doesn't reach the phonons' energy, the parabola is fitted where it comes nearest to that, and is rough. In the coupling, a split-off band counts by its Boltzmann factor at 300 K, or is left out if it's over 0.04 eV away and flat in some direction. A polaron's mass is the conductivity mass times the factor that Feynman's whole solution gives for the ellipsoid that best fits its band."]}, "run_times": {"this_property": ["Our DFT code, r²SCAN DFPT Γ-point phonons, permittivity and Born charges with their ground state (30 atoms, 24 k-points): 18 min on 16 vCPUs (AMD EPYC).", "Our DFT code, r²SCAN single point with band energies (30 atoms, 24 k-points, bands at 49 k-points): 19 s on 16 vCPUs (AMD EPYC).", "Our DFT code, r²SCAN single point with band energies, 3 runs (30 atoms, 24 k-points, bands at 3 k-points): 15 to 17 s each on 4 vCPUs (AMD EPYC), summing to 48 s.", "Together these used 4.9 vCPU-hours."]}}